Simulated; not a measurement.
{"step": "CH4* → CH3* + H*", "face": "CoAl(110)", "about": "Part of a network of reactions for the thermal atomic layer deposition of CoAl on itself. The slab was cut from the crystal at rev-vdW-DF2's lattice (a = 2.839 Å), and is 6.2 Å thick, with its lowest 50% of atoms held and Al and Co outermost. It's the face that NiAl and RhAl have lowest in rev-vdW-DF2, and its surface energy is 5% above that of CoAl's own lowest, (210), at the middle of the film's range of chemical potentials. In rev-vdW-DF2's tests of this slab with Cl, CO and an adatom, a finer k-mesh than the energies' moved an energy of adsorption by up to 0.02 eV (0.8%), a wider cell (where the site was the same) by 0.006 eV (0.3%), and more held layers by 0.04 eV (1.9%), where the percentages are of those energies' mean size. The clean slab has no moment in rev-vdW-DF2, but r²SCAN+rVV10 has a magnetic state that is 41 meV an atom lower, which isn't used.", "method": "Plane-wave PAW DFT in our DFT code. rev-vdW-DF2 made the structures and vibrations, from starts that learned potentials proposed, and r²SCAN+rVV10, optB88-vdW and RPBE are single points on those structures. optB88-vdW is close kin to rev-vdW-DF2, so their agreement shows little, and RPBE has no dispersion, so it binds large fragments too weakly. A star marks what is adsorbed. Each fragment is alone in its cell on a clean face, where a film that grows is crowded and rough. Energies are electronic, with no zero-point energy unless they say so. The slab is Al32Co32, with its lowest 32 atoms held, in a cell of 0.91 nm² by 22.5 Å, with a dipole correction. Its k-mesh is 2×2 shifted for structures and 3×3 shifted for energies, which are extrapolated from a Gaussian smearing of 0.2 eV. Each energy had a search for lower electronic states. rev-vdW-DF2's also tested for a magnet, and the other methods have spin only where it found one. Wavenumbers are with the slab held still, so by the reduced mass the stretch of a bond to one of its atoms is too low, by up to about half where that atom is much the lighter. Reactants and products are each at their lowest found, and apart, from runs that aren't among those timed here. Free molecules and solids were relaxed in rev-vdW-DF2 too, in cells and meshes of their own, and each method has one cutoff for them and the slab. Atoms count as bonded within 1.22 times the sum of their covalent radii plus 0.1 Å, and hollows of different stacking aren't told apart.", "search": "The learned potential PET-MAD began 18 scans and 40 guesses with the bonds half made, and refined the lowest, which it also tried at 24 other places. Another learned potential climbed from 32 copies of the lowest tops. DFT tried 2 of the lowest paths, and a lower one may exist. Moves between sites and conformers are taken to be faster than the step. One calculator jumped between all these structures, which is the likely cause of any warning on its trajectory's energy.", "known_errors": ["Against 15 barriers of small molecules on Ru, Rh, Ir and NiAl, derived from measurements (three are those of functionals that match molecular beams, one of them RPBE), the mean absolute error was 0.41 eV (46% of the mean size) in rev-vdW-DF2, 0.50 (55%) in r²SCAN+rVV10, 0.35 (39%) in optB88-vdW and 0.16 (18%) in RPBE. On average rev-vdW-DF2 put the 7 from the gas 0.56 eV (77%) too low, the 5 splittings on the surface 0.29 eV (31%) too low and the 3 recombinations 0.28 eV (22%) too high. In rev-vdW-DF2, 29 differences between them of over 0.2 eV (0.87 on average) were 58% off, and 86% had the right sign. So rev-vdW-DF2 missed our pass mark (0.2 eV and 25%, with differences under 50% off and 85% right in sign). RPBE met it. Trends between faces are barely tested. No measured case had a halogen, a precursor or a large ligand, or was on Mo or a silicide.", "A random 162 steps were searched again on PET-MAD alone, about three times as hard and from another seed. In rev-vdW-DF2 its top was over 0.1 eV lower (about 14% of a typical barrier) in 24, and that much higher in 11. Only 10 of the lower ones were converged saddles that lead to the products, and those were at most 0.5 eV lower.", "As a test of the program alone, VASP made r²SCAN+rVV10 single points on the same structures for 1099 steps of smaller fragments without spin. Its barriers differed from our DFT code's by a mean 0.004 eV (0.6% of their mean size), and by at most 0.03."], "outcome": "The top is a saddle that was converged on DFT's forces, with a negative curvature along its mode. DFT relaxations from its two sides gave the structures before and after it. Those could stop at 0.05 eV/Å, so either may be a shelf and no true minimum.", "top_above_the_reactants_eV": {"rev-vdW-DF2": 0.59, "r²SCAN+rVV10": 0.51, "optB88-vdW": 0.71, "RPBE": 0.93, "range": "0.42 eV, 61% of their mean size (0.20 eV without RPBE)"}, "top_above_the_free_molecule_eV": {"rev-vdW-DF2": 0.48, "r²SCAN+rVV10": 0.39, "optB88-vdW": 0.56, "RPBE": 0.98, "range": "0.59 eV, 98% of their mean size (0.17 eV without RPBE)", "signs": "agree"}, "reaction_energy_eV": {"rev-vdW-DF2": -0.46, "r²SCAN+rVV10": -0.7, "optB88-vdW": -0.29, "RPBE": 0.03, "range": "0.73 eV, 197% of their mean size (0.41 eV without RPBE)", "signs": "too near zero to tell"}, "rates": {"about": "By transition-state theory, at kT/h over the highest in free energy of the top and the two sides, with no tunnelling, diffusion or count of equivalent paths. Where two fragments meet, a constant is per site, and is to be multiplied by both coverages. The adsorbate's atoms vibrate harmonically on a rigid slab, with imaginary modes and those under 50 cm⁻¹ raised to that, which understates the entropy of what is loosely bound.", "°C": [200, 300, 400], "forward": {"rev-vdW-DF2_zero_point_change_to_the_top_eV": -0.12, "rev-vdW-DF2_prefactor_over_the_top_at_300_°C_per_s": "4.0e+10", "log10_rate_constant_per_s": {"rev-vdW-DF2": [5.6, 6.4, 7.0], "r²SCAN+rVV10": [6.4, 7.1, 7.6], "optB88-vdW": [4.3, 5.4, 6.2], "RPBE": [2.0, 3.5, 4.6], "range": [4.4, 3.6, 3.0], "range_without_RPBE": [2.1, 1.7, 1.4]}}, "backward": {"rev-vdW-DF2_zero_point_change_to_the_top_eV": 0.04, "rev-vdW-DF2_prefactor_over_the_top_at_300_°C_per_s": "5.0e+13", "log10_rate_constant_per_s": {"rev-vdW-DF2": [2.0, 4.1, 5.6], "r²SCAN+rVV10": [0.3, 2.7, 4.4], "optB88-vdW": [2.6, 4.6, 6.0], "RPBE": [3.7, 5.5, 6.7], "range": [3.4, 2.8, 2.3], "range_without_RPBE": [2.3, 1.9, 1.6]}}, "from_the_gas": {"about": "Of an ideal gas that is trapped at every collision, and then either leaves or takes this step, on 15 sites a nm².", "collisions_per_site_and_s_at_10_Pa": [20000.0, 18000.0, 17000.0], "log10_chance_per_collision": {"rev-vdW-DF2": [-6.0, -5.2, -4.5], "r²SCAN+rVV10": [-5.1, -4.4, -3.9], "optB88-vdW": [-6.9, -5.9, -5.1], "RPBE": [-11.3, -9.6, -8.3], "range": [6.2, 5.2, 4.4], "range_without_RPBE": [1.8, 1.5, 1.2]}}}, "in_rev-vdW-DF2": {"apart": {"CH4*": "no bond to the slab", "CH3*": "C to 1 Al and 2 Co", "H*": "H to 2 Co"}, "along_the_path": {"before": {"eV_against_the_top_on_the_structures_mesh": -0.6, "parting_C1–H2_Å": 1.1, "bonded": "no bond to the slab"}, "top": {"eV_against_the_top_on_the_structures_mesh": 0.0, "parting_C1–H2_Å": 1.51, "bonded": "C to 1 Co; H to 1 Co"}, "after": {"eV_against_the_top_on_the_structures_mesh": -0.92, "parting_C1–H2_Å": 2.99, "bonded": "C to 1 Al and 2 Co; H to 2 Co; H to 1 Co"}}, "at_the_top": {"bonds_to_the_slab_Å": {"C1–Co(s)": [2.18], "H2–Co(s)": [1.55]}, "own_bonds_Å": {"C1–H3": 1.1, "C1–H4": 1.1, "C1–H5": 1.09}, "bader_charge_e": -0.23, "bader_charges_e": {"C1": -0.2, "H2": -0.09, "H3": 0.01, "H4": 0.01, "H5": 0.04}, "work_function_eV": {"clean": 5.0, "with_it": 4.7}, "d_band_centre_of_the_bonded_atoms_when_clean_eV": -0.72, "largest_move_of_a_slab_atom_Å": 0.19, "wavenumbers_cm-1": "986i 83 122 130 337 371 750 863 1187 1400 1412 1734 2944 3028 3044", "structure_Å": "C1 0.00 0.00 2.16; H2 -0.61 -0.85 1.06; H3 0.51 -0.85 2.63; H4 -0.97 0.16 2.65; H5 0.61 0.90 2.28; Co(s) 0.03 0.05 -0.02"}}, "notes": ["No barrier was sought between the gas and its adsorbed state."], "run_times": ["a search for a fragment's poses with the learned potential PET-MAD (69 atoms): 171 s on 16 vCPUs (Intel Xeon).", "a search for a step's saddles with the learned potential PET-MAD (69 atoms): 560 s on 16 vCPUs (Intel Xeon).", "rev-vdW-DF2 search for a saddle and its ends in our DFT code, with the learned potential PET-MAD choosing the steps (69 atoms): 634 s on 16 vCPUs (AMD EPYC).", "rev-vdW-DF2 relaxation of a slab in our DFT code (64 atoms): 17 s on 16 vCPUs (AMD EPYC).", "rev-vdW-DF2 single point on a slab in our DFT code, with a search for lower electronic states, 3 runs (64 to 69 atoms): 11 to 381 s each on 16 vCPUs (AMD EPYC).", "r²SCAN+rVV10 single point on a slab in our DFT code, with a search for lower electronic states, 2 runs (64 to 69 atoms): 62 to 110 s each on 16 vCPUs (AMD EPYC).", "optB88-vdW single point on a slab in our DFT code, with a search for lower electronic states, 2 runs (64 to 69 atoms): 23 to 35 s each on 16 vCPUs (AMD EPYC).", "RPBE single point on a slab in our DFT code, with a search for lower electronic states, 2 runs (64 to 69 atoms): 15 to 35 s each on 16 vCPUs (AMD EPYC).", "searches for saddles and their ends with a learned potential, and not DFT (69 atoms): 29 s on one shared H100.", "rev-vdW-DF2 force constants of an adsorbate by finite differences in our DFT code (69 atoms): 494 s on 16 vCPUs (AMD EPYC)."]}